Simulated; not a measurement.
{"formula": "VSb3Se8", "space_group": "R-3m", "property": "Raman spectrum", "method": {"name": "harmonic modes at Γ, from force constants by displacements in r²SCAN+rVV10", "program": "The DFT code, with our own scripts for the modes and their symmetries", "known_error": "In our tests on 8 metals, half of 23 measured Raman lines were met within 2.1%, but three were 13 to 15% off."}, "notes": ["The lines' areas aren't calculated.", "Scattering by magnons is left out.", "The k-points can move a metal's low modes far: in our tests a denser mesh raised one by half in one metal, and made a large imaginary one real in another.", "The values leave out spin–orbit coupling.", "The remaining notes are on the crystal's structure and ground state.", "Without a U, r²SCAN+rVV10 can turn an insulating sulfide or selenide with moments into a metal, as r²SCAN did GaV₄S₈ in our tests, though most such metals had no gap in HSE06 either.", "r²SCAN+rVV10 can give a metal moments that are too large, or that the real one lacks, and can choose the wrong order."], "caution": "Some of these results are doubtful; see the notes after them.", "structure": {"cell": {"a": 7.594, "c": 18.544}, "sites": [["V", "3a", 0, 0, 0], ["Sb", "9e", 0.5, 0, 0], ["Se", "6c", 0, 0, 0.2431], ["Se", "18h", 0.1565, 0.8435, 0.0812]], "relaxed_in": "r²SCAN+rVV10", "starting_structure": "a calculated one from the Alexandria database"}, "values": {"lines_allowed_by_symmetry": 7, "strongest_line_cm-1": null, "strongest_line_percent_of_area": null, "strongest_line_efficiency_1e-9_per_cm_per_sr": null, "total_efficiency_1e-9_per_cm_per_sr": null, "lines": [{"frequency_cm-1": 129, "symmetry": "Eg", "kinetic_energy_and_motion": "Se 100%"}, {"frequency_cm-1": 136, "symmetry": "Eg", "kinetic_energy_and_motion": "Se 100%"}, {"frequency_cm-1": 150, "symmetry": "Eg", "kinetic_energy_and_motion": "Se 100%"}, {"frequency_cm-1": 151, "symmetry": "A1g", "kinetic_energy_and_motion": "Se 100%"}, {"frequency_cm-1": 164, "symmetry": "A1g", "kinetic_energy_and_motion": "Se 100%"}, {"frequency_cm-1": 166, "symmetry": "Eg", "kinetic_energy_and_motion": "Se 100%"}, {"frequency_cm-1": 181, "symmetry": "A1g", "kinetic_energy_and_motion": "Se 100%"}], "optical_modes_by_where_symmetry_allows_them": {"Raman": "3A1g + 4Eg", "infrared": "5A2u + 7Eu", "neither Raman nor infrared": "2A1u + A2g"}}, "ground_state": {"method": "r²SCAN+rVV10", "program": "dft", "energy_above_hull_meV_per_atom": 8, "magnetic_order": "ferromagnetic"}, "notes_on_the_results": {"notes": ["In r²SCAN+rVV10 the crystal has no gap, so any laser would be in resonance.", "A separate calculation of its harmonic spectrum, by frozen waves, found no imaginary mode at its own wavevectors."]}, "run_times": {"this_property": ["r²SCAN+rVV10 finite-difference Γ-point phonons with their ground state (12 atoms, 7×7×7 k-mesh, spin-polarised): 12 min on 16 vCPUs (AMD EPYC)."]}}